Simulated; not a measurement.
{"formula": "RbFe(HPO3)2", "space_group": "P6_3mc", "property": "dielectric response", "method": {"name": "r²SCAN+U (U = 2.5 eV on Fe) finite displacements for the vibrations and the Born charges, by forces and Berry phases, and HSE06 perturbation theory for the electronic permittivity, at 0 K, in its magnetic order and averaged over that order's domains", "program": "dft", "known_error": "In our tests of this method on magnetic insulators in which HSE06 gave a value, most of them with a U, the electronic permittivity was typically 5% from the measured one (12 crystals, whose mean errors reached 10%), and the static one typically 7% (15, many measured at room temperature, whose mean errors reached 21%), but no tested crystal was molecular or hydrogen-bonded."}, "notes": ["Perturbation theory here doesn't take r²SCAN with spin, so the electronic permittivity is HSE06's, on the same structure.", "Harmonic stretches of bonds to H lie several per cent above the real ones.", "Any group that turns in the real crystal, and would add to the static permittivity, is held here in one orientation.", "The indices and the reflectance, at normal incidence, hold well below the gap and above the vibrations, and the polarisability is by Clausius and Mossotti's relation. A single permittivity is a mean over directions, and the single index and the reflectance follow from the mean electronic permittivity. The principal indices are listed lowest first, and the birefringence is their spread.", "Tensors have x along a and y in the plane of a and b, and a Born tensor is that of the atom at its site's listed position, with a row for each direction of the field. An element's sites are numbered in the structure's order.", "The listed frequencies are harmonic, at Γ and transverse, with each degenerate set given once. Stability away from Γ wasn't calculated.", "The static permittivity is for a cell that keeps its shape, so it leaves out any part from a piezoelectric strain.", "The remaining notes are on the crystal's structure and ground state.", "In our tests on oxides, the gap in r²SCAN with a U missed measured ones by 0.5 eV on average, and was about as often too wide as too narrow.", "r²SCAN+U can choose the wrong magnetic order, or give one to a crystal that really has none."], "values": {"static_permittivity": 7.39, "electronic_permittivity": 2.81, "ionic_permittivity": 4.58, "refractive_index": 1.68, "principal_refractive_indices": [1.581, 1.721, 1.721], "birefringence": 0.141, "reflectance_below_the_gap": 0.064, "electronic_polarisability_Å3_per_formula_unit": 14.2, "static_permittivity_tensor": [[8.51, 0, 0], [0, 8.51, 0], [0, 0, 5.14]], "electronic_permittivity_tensor": [[2.96, 0, 0], [0, 2.96, 0], [0, 0, 2.5]], "born_charges_e": [{"site": "Rb", "mean": 1.27, "tensor": [[1.17, 0, 0], [0, 1.17, 0], [0, 0, 1.47]]}, {"site": "Fe", "mean": 3.91, "tensor": [[4.46, 0, 0], [0, 4.46, 0], [0, 0, 2.81]]}, {"site": "H1", "mean": -0.2, "tensor": [[-0.22, 0, 0], [0, -0.22, 0], [0, 0, -0.17]]}, {"site": "H2", "mean": -0.29, "tensor": [[-0.3, 0, 0], [0, -0.3, 0], [0, 0, -0.28]]}, {"site": "P1", "mean": 3.12, "tensor": [[4.03, 0, 0], [0, 4.03, 0], [0, 0, 1.3]]}, {"site": "P2", "mean": 3.43, "tensor": [[4.1, 0, 0], [0, 4.1, 0], [0, 0, 2.07]]}, {"site": "O1", "mean": -1.82, "tensor": [[-2.62, 0.78, 0], [0.78, -1.72, 0], [0.08, -0.05, -1.12]]}, {"site": "O2", "mean": -1.92, "tensor": [[-2.77, 0.91, -0.8], [0.91, -1.72, 0.46], [-0.53, 0.31, -1.28]]}], "infrared_active_frequencies_cm-1": [88, 102, 111, 238, 239, 256, 299, 304, 446, 487, 537, 642, 1000, 1022, 1030, 1041, 1059, 1086, 2464, 2559], "permittivity_that_each_adds": [0.57, 0.54, 0.17, 0.08, 0.05, 1.06, 1.27, 0.12, 0.0, 0.0, 0.08, 0.06, 0.0, 0.1, 0.09, 0.27, 0.03, 0.1, 0.0, 0.0], "other_optical_frequencies_cm-1": [43, 70, 73, 73, 75, 99, 117, 176, 176, 235, 246, 260, 298, 320, 446, 487, 558, 668, 999, 1023, 1030, 1039, 1077, 1087, 2466, 2560], "highest_polar_longitudinal_frequency_cm-1": 2560}, "structure": {"cell": {"a": 5.357, "c": 12.729}, "sites": [["Rb", "2b", "1/3", "2/3", 0], ["Fe", "2b", "1/3", "2/3", 0.2948], ["H", "2a", 0, 0, 0.24], ["H", "2b", "1/3", "2/3", 0.5602], ["P", "2a", 0, 0, 0.3492], ["P", "2b", "1/3", "2/3", 0.6705], ["O", "6c", 0.1569, 0.8431, 0.3875], ["O", "6c", 0.4917, 0.5083, 0.7016]], "relaxed_in": "r²SCAN+U (U = 2.5 eV on Fe)", "starting_structure": "a calculated one from the Materials Cloud three-dimensional crystals database, as copied in the data set Massive Atomic Diversity"}, "ground_state": {"method": "r²SCAN+U", "program": "dft", "energy_above_hull_meV_per_atom": 26, "magnetic_order": "antiferromagnetic"}, "notes_on_the_results": {"notes": ["Of the 4.58 that the ions add to the mean permittivity, 1.27 comes from the vibration at 299 cm⁻¹ (kinetic energy 80% O and 17% Fe), 1.06 from that at 256 cm⁻¹ (46% O and 43% Fe) and 0.57 from that at 88 cm⁻¹ (67% Rb and 18% O). The polar vibrations' mean frequency, weighted by what each adds and taken over inverse squares, is 163 cm⁻¹.", "The lowest optical vibration's kinetic energy is 34% O, 23% Fe, 22% P and 20% Rb, and the highest one's 97% H.", "For comparison, the crystal was relaxed again and calculated wholly in PBEsol, with a U of 3.5 eV on Fe. Its volume there is 0.5% smaller. Its gap on the k-mesh is then 2.01 eV. That gives a mean electronic permittivity of 3.28 and a static one of 8.74, with the lowest vibration at 40 cm⁻¹. That relaxation, and any run in PBEsol with phonons or Berry phases, count in this record's times, but not in its values."]}, "run_times": {"this_property": ["r²SCAN+U finite-difference Γ-point phonons with their ground state (48 atoms, 45 k-points, spin-polarised): 45 min on 16 vCPUs (Intel Xeon).", "r²SCAN+U single point with Berry-phase polarisation, 45 runs (48 atoms, 72 k-points, spin-polarised): 66 s to 3.6 min each on 16 vCPUs, summing to 96 min.", "HSE06 single point (48 atoms, 8 k-points, spin-polarised): 2.5 min on 16 vCPUs (Intel Xeon).", "HSE06 DFPT permittivity and Born charges with their ground state (48 atoms, 8 k-points, further k-points of its own for the field's response, spin-polarised): 17 min on 32 vCPUs (Intel Xeon).", "PBEsol+U single point (48 atoms, 16 k-points, spin-polarised): 57 s on 4 vCPUs (Intel Xeon).", "PBEsol+U single point (48 atoms, 60 k-points, spin-polarised): 45 s on 16 vCPUs (Intel Xeon).", "PBEsol+U relaxation (48 atoms, 16 k-points, spin-polarised, 6 steps): 41 s on 16 vCPUs (Intel Xeon).", "PBEsol+U single point with band energies, 2 runs (48 atoms, 60 k-points, spin-polarised): 59 s (bands at 4 k-points) and 93 s (bands at 42 k-points) on 16 vCPUs (Intel Xeon).", "PBEsol+U DFPT Γ-point phonons, permittivity and Born charges with their ground state (48 atoms, 45 k-points, further k-points of its own for the field's response, spin-polarised): 34 min on 16 vCPUs (Intel Xeon).", "Together these used 57 vCPU-hours."]}}